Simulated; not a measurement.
{"formula": "LaAuO3", "space_group": "P2_1/m", "property": "band gap", "method": {"name": "HSE06, without phonons or spin–orbit coupling, but for the values that name the coupling", "program": "dft", "known_error": "In our one test on a compound with trivalent Cu, Ag or Au, the mixed-valent AgO, HSE06's gap was a few tenths of an eV narrower than the measured one, though it often overstates other metals' gaps between d levels."}, "notes": ["If this gap lies between the filled and the empty d levels of Au, excitations within that shell can absorb light far below it.", "HSE06's band edges were sought on its k-mesh, at points where the ground state's bands lie at or near their edges, and where its own levels pointed to a narrower gap. So a place that symmetry doesn't fix is usually taken from those bands, and is only rough.", "The change that spin–orbit coupling makes to the gap is from HSE06 made self-consistent with it.", "Coordinates of k are in the reciprocal axes of the conventional cell."], "caution": "The crystal's structure or ground state is in some doubt; see the notes after the results.", "values": {"band_gap_eV": 3.34, "gap_type": "indirect", "valence_top_at": "zone-boundary point k = (0.5, 0, −0.5)", "conduction_bottom_at": "near k = (0.2, 0, 0.17)", "least_direct_gap_eV": 3.49, "least_direct_gap_at": "near k = (0.19, 0, −0.16)", "band_gap_with_spin_orbit_eV": 3.36, "least_direct_gap_with_spin_orbit_eV": 3.52}, "structure": {"cell": {"a": 3.97, "b": 6.596, "c": 6.485, "beta": 111.81}, "sites": [["La", "2e", 0.2997, 0.25, 0.5899], ["Au", "2a", 0, 0, 0], ["O", "2e", 0.709, 0.25, -0.0037], ["O", "4f", 0.1437, 0.5271, 0.3287]], "relaxed_in": "r²SCAN", "starting_structure": "a calculated one from the Alexandria database"}, "ground_state": {"method": "r²SCAN", "program": "dft", "energy_above_hull_meV_per_atom": 26, "band_gap_eV": 2.04, "band_gap_with_spin_orbit_eV": 2.05, "magnetic_order": "none"}, "notes_on_the_results": {"notes": ["In hindsight, the test on AgO probably shows no error of HSE06's.", "The remaining notes are on the crystal's structure and ground state.", "The crystal's relaxation moved far from the starting structure.", "The crystal lies 26 meV per atom above another structure of this formula, a measured one (COD 1510212) in space group Pbcm."]}, "run_times": {"this_property": ["HSE06 single point with band energies, 2 runs (10 atoms): 11 s (36 k-points, bands at 2 k-points) and 18 s (60 k-points, bands at 9 k-points) on 16 vCPUs (AMD EPYC).", "HSE06+SOC single point with band energies (10 atoms, 36 k-points, bands at 2 k-points): 35 s on 16 vCPUs (AMD EPYC).", "Together these used 17 vCPU-minutes."]}}